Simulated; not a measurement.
{"formula": "Sr2Al2O5", "space_group": "Ima2", "property": "orbital make-up of the electronic states", "method": {"name": "r²SCAN, with Löwdin's projections of the states", "program": "our DFT code", "known_error": "In our tests on 61 crystals, our DFT code and VASP agreed within 0.05 eV on a centre and 1 point on a share nine times in ten, but another choice of orbitals often changes a share by 10 to 60% of itself, and typically moves a centre by 0.1 eV, or by 0.3 for an early metal's d and 0.7 for a metal's p."}, "notes": ["Our DFT code projects the states on free atoms' orbitals, made orthogonal by Löwdin's method, and our own script averages over energy, so counts and shares are approximate.", "A shell's centre is the mean energy of the middle 80% of its filled states, over all its element's atoms, and its marks are the means around their 10% and 90% points. Its count includes its share of the bonds, so a formally empty shell has one too.", "What a shell has below the lowest energy that is counted, as in the 2s bands of N, O and F, is left out, so its count can be short.", "Energies are from the valence-band top, and states are counted down to −12 eV. A shell may have gaps between its marks, so its centre is a mean and needn't be a level. Weight in a distant band can pull a mark far out, and the centre too.", "The shares of the highest filled and the lowest empty state are means over any states that are degenerate with them. Those within 0.3 eV can differ, since a flatter band nearby can outweigh that state.", "The empty d shell of Sr is projected on for the shares, and not for the counts.", "The d shell of Sr is wide enough to take in part of the neighbours' states, so its weight in the filled states can be too high.", "The remaining notes are on the crystal's structure and ground state.", "The gap in r²SCAN is typically 20 to 30% too narrow, by our tests."], "caution": "Some of these results are doubtful; see the notes after them.", "values": {"filled_shells": {"Al 3p": {"electrons_per_atom": 0.7, "centre_eV": -3.73, "lower_mark_eV": -5.1, "upper_mark_eV": -2.0}, "O 2p": {"electrons_per_atom": 5.3, "centre_eV": -2.35, "lower_mark_eV": -4.8, "upper_mark_eV": -0.8}}, "shares_within_0.3_eV_of_the_valence_band_top_percent": {"O 2p": 95, "Sr 4d": 4, "the rest": 1}, "shares_within_0.3_eV_of_the_conduction_band_bottom_percent": {"Sr 4d": 14, "O 2p": 10, "Al 3p": 9, "the rest": 67}, "shares_of_the_highest_filled_state_percent": {"O 2p": 96, "Sr 4d": 4, "the rest": 1}, "shares_of_the_lowest_empty_state_percent": {"Sr 4d": 11, "Al 3p": 7, "O 2p": 6, "the rest": 75}}, "structure": {"cell": {"a": 14.867, "b": 5.547, "c": 5.423}, "sites": [["Sr", "8c", 0.1116, 0.0122, 0], ["Al", "4a", 0, 0, 0.4963], ["Al", "4b", 0.25, 0.572, 0.0237], ["O", "4b", 0.25, 0.6739, 0.33], ["O", "8c", 0.0072, 0.7478, 0.2474], ["O", "8c", 0.1414, 0.0489, 0.4858]], "relaxed_in": "r²SCAN", "starting_structure": "a calculated one from the Alexandria database"}, "ground_state": {"method": "r²SCAN", "program": "our DFT code", "energy_above_hull_meV_per_atom": 52, "magnetic_order": "none"}, "notes_on_the_results": {"notes": ["The rest of the states lies in shells that aren't named, such as most elements' outer s, or in no orbital, as between the atoms. At the conduction-band bottom it is so large that the named shells are a poor description. Most metals' empty p shells aren't projected on, so their neighbours' counts and shares take in part of that weight."]}, "run_times": {"this_property": ["Our DFT code, r²SCAN single point with density of states, 2 runs (18 atoms, 5×5×5 k-mesh, 11×11×11 k-mesh for the density of states): 40 to 47 s each on 16 vCPUs (AMD EPYC).", "Of these, the runs added for the analysis of the shells (methods run: r²SCAN) used 11 vCPU-minutes.", "Of these, the runs added for the analysis of the band edges (methods run: r²SCAN) used 13 vCPU-minutes.", "A calculation may also rest on runs that weren't added for it."]}}